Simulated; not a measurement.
{"formula": "LiAg2CdCl6", "space_group": "R3", "property": "relaxed structure and formation energy", "method": {"name": "r²SCAN", "program": "dft", "known_error": "On oxides and halides in our tests, it missed measured formation enthalpies by 0.07 eV per atom and volumes by 1% on average. Its competing phases and elements may have used any of our builds. Put on one zero, their energies agreed within 0.13 meV per atom in nine of ten, but about one magnetic run in fifty ended in another state."}, "notes": ["A learned potential took the relaxation's first steps, and DFT finished it. No distortion of lower symmetry was looked for, except any that an order of spins or orbitals brings, so the crystal may be unstable against one.", "The hull is built from a list of measured and predicted phases of these elements, in the same method. Most of those were relaxed by a learned potential and then loosely by DFT, which in a few left the potential's cell as it was.", "In our tests the cohesive energies of 22 transition metals missed by 0.4 eV per atom on average, and a compound carries its elements' errors in proportion.", "The states at the Fermi level are averaged over about 0.1 eV.", "A label such as Ag1 counts that element's sites, in the structure's order.", "The formation energy is relative to bcc Li, fcc Ag, hcp Cd and Cl₂ molecules.", "Our list of phases has no other structure of this formula, so none was compared."], "caution": "Some of these results are doubtful; see the notes after them.", "values": {"formation_energy_eV_per_atom": -1.099, "energy_above_hull_meV_per_atom": 31, "cohesive_energy_eV_per_atom": 2.72, "band_gap_eV": 0.0, "states_at_fermi_level_per_eV_per_atom": 0.53, "unenhanced_sommerfeld_coefficient_mJ_per_K2_per_mol_of_atoms": 1.24, "density_g_per_cm3": 4.02, "volume_Å3_per_atom": 22.64, "magnetic_order": "none", "dimensions_of_bonding": 3, "is_polar": true, "nearest_neighbours_Å": {"Li–Cl": 2.52, "Cd–Cl": 2.6, "Ag–Cl": 2.62}, "neighbours": {"Li": "6 Cl (3 at 2.52 and 3 at 2.79 Å) [LiCl₆ octahedron, uneven bonds, angles 79 to 102°]", "Ag1": "6 Cl (3 at 2.63 and 3 at 2.65 Å) [AgCl₆ octahedron, angles 84 to 96°]", "Ag2": "6 Cl (3 at 2.62 and 3 at 2.67 Å) [AgCl₆ octahedron, angles 84 to 97°]", "Cd": "6 Cl (3 at 2.60 and 3 at 2.71 Å) [CdCl₆ octahedron, angles 83 to 98°]", "Cl1": "1 Cd at 2.60 Å, 2 Ag at 2.62 and 2.65 Å and 1 Li at 2.79 Å", "Cl2": "1 Li at 2.52 Å, 2 Ag at 2.63 and 2.67 Å and 1 Cd at 2.71 Å"}, "shortest_distances_of_other_pairs_Å": {"Ag–Cd": 3.45, "Li–Ag": 3.57}, "lowest_mixture_of_other_formulas": [{"formula": "Li2CdCl4", "space_group": "Imma", "share_of_atoms": 0.35, "formation_energy_eV_per_atom": -1.774, "structure_is_from": "the Materials Project"}, {"formula": "Ag3Cl5", "space_group": "C2/m", "share_of_atoms": 0.267, "formation_energy_eV_per_atom": -0.584, "structure_is_by_analogy": true}, {"formula": "Ag3Cl4", "space_group": "P-1", "share_of_atoms": 0.233, "formation_energy_eV_per_atom": -0.626, "structure_is_by_analogy": true}, {"formula": "CdCl2", "space_group": "R-3m", "share_of_atoms": 0.15, "formation_energy_eV_per_atom": -1.378, "structure_is_from": "the Materials Project"}], "energy_above_that_mixture_meV_per_atom": 31}, "structure": {"cell": {"a": 6.575, "c": 18.144}, "sites": [["Li", "3a", 0, 0, 0], ["Ag", "3a", 0, 0, 0.1969], ["Ag", "3a", 0, 0, 0.6981], ["Cd", "3a", 0, 0, 0.5081], ["Cl", "9b", 0.0001, 0.6879, 0.1042], ["Cl", "9b", 0.019, 0.3521, 0.2714]], "relaxed_in": "r²SCAN", "before_relaxation": {"source": "a calculated one from the Alexandria database", "space_group": "R3", "cell": {"a": 6.655, "c": 18.283}, "sites": [["Li", "3a", 0, 0, 0], ["Ag", "3a", 0, 0, 0.1993], ["Ag", "3a", 0, 0, 0.7004], ["Cd", "3a", 0, 0, 0.5085], ["Cl", "9b", 0, 0.6895, 0.1059], ["Cl", "9b", 0.0203, 0.3536, 0.2732]]}}, "notes_on_the_results": {"notes": ["Through its 6 Cl, Li shares a face with 1 Ag, edges with 3 Ag, and corners with 3 Ag and 6 Cd. Through its 6 Cl, Ag1 shares a face with 1 Li, edges with 3 Cd, and corners with 3 Li and 6 Ag (Ag–Cl–Ag 133°). Through its 6 Cl, Ag2 shares a face with 1 Cd, edges with 3 Li, and corners with 6 Ag (Ag–Cl–Ag 133°) and 3 Cd. Through its 6 Cl, Cd shares a face with 1 Ag, edges with 3 Ag, and corners with 6 Li and 3 Ag.", "No lower state came from starting with parallel or opposed spins. The first, coarse run had moments, which died in the relaxation.", "By the formula's charges, there are holes on its Ag or its anions, which r²SCAN may spread too far. So the real crystal may have moments or a gap, as most other salts with such holes do in our calculations."]}, "run_times": {"relaxation_and_ground_state": ["The learned potential PET-MAD, first guess at the structure, which DFT may not use (10 atoms): 9 s on 4 vCPUs (AMD EPYC).", "r²SCAN single point, 9 runs (10 atoms): from 15 s (128 k-points, light settings) to 27 s (50 k-points, spin-polarised) on 4 vCPUs (Intel Xeon), summing to 3.4 min.", "r²SCAN single point, 9 runs: from 5 s (20 atoms, 49 k-points, spin-polarised, light settings) to 19 s (20 atoms, 54 k-points, spin-polarised, light settings) on 16 vCPUs, summing to 86 s.", "r²SCAN relaxation, 2 runs (10 atoms, 200 k-points, spin-polarised, 5 steps): 26 to 29 s each on 16 vCPUs (Intel Xeon).", "r²SCAN single point with band energies (10 atoms, 6×6×6 k-mesh, bands at 172 k-points): 8 s on 16 vCPUs (AMD EPYC).", "Together these used 54 vCPU-minutes."]}}